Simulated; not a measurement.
{"material": "amorphous Hf₀.₉P₀.₁O₂.₀₅ on 4H-SiC", "family": "amorphous insulators on GaN and silicon carbide", "design": {"channel": "4H-SiC", "host": "Hf", "guest": "P", "share": 0.1, "nitrogen": 0}, "what": "one cell of amorphous Hf₀.₉P₀.₁O₂.₀₅", "formula": "Hf32O74P4", "method": "Quenched from the melt with the learned potential PET-MAD, which also gave the vibrations, and relaxed with its cell in r²SCAN (our DFT code). The gap with vibrations is from one snapshot, so its difference from the gap at rest is noisy. A gap is at Γ. It passes over one filled level for every 20 anions, and up to as many empty ones that are spread over fewer than ten atoms. The optical permittivity is from r²SCAN in VASP.", "check_against_measurements": {"summary": "Barriers for holes were compared with 18 photoemission values from three groups, mostly of simple oxides on GaN. A change of insulator within one group's values was 0.63 eV off, against 1.03 eV for predicting no change, but among the metal oxides alone it was hardly better than predicting no change. Barriers for electrons failed the same check (1.6 eV off, no better than no change), and oxynitrides, the interface's own dipole and the other properties are unchecked.", "properties": {"barrier for holes": {"bar": "missed, with an error in a change of 0.63 eV, where 0.5 was allowed and predicting no change gives 1.03", "least_change_taken_as_resolved": "0.65 eV"}}, "failed": {"barrier for electrons": "an error in a change of 1.63 eV, against a bar of 0.50 and 1.60 for predicting no change"}}, "known_limit": "Against 12 measured cases on GaN and SiC, ten of this method's conduction edges were within about 0.8 eV, as often high as low. MgO's was about 3 eV too low, and that of an oxide of Al and Ti 1.5 eV too high. So a change in the barrier for electrons between insulators was no better than predicting none.", "caveats": ["By our own rule, a cell is partly crystallised if its cations' strongest Bragg peak is over half a perfect crystal's. Glassy ones have 0.15 to 0.4 of it, and some lie between.", "The hybrid's gaps of these glasses can miss those of real films by about 2 eV either way. Silica's is 9.9 eV against a measured 8.9 (Afanas'ev and Stesmans, 2000), and MgO's barriers on GaN are 2.3 eV for holes and 0.1 for electrons, against a measured 1.2 and 2.8 (Supardan and colleagues, 2019)."], "quench_ps": 14.4, "partly_crystallised": false, "density_g_cm3": 7.785, "optical_permittivity_zz": 3.699, "gap_ev": {"r2scan": 4.635, "hse06": 5.742, "dielectric_dependent_pbe0": 6.705, "dielectric_dependent_pbe0_with_vibrations": 6.646}, "cations": {"Hf": {"anions_around": 6.375, "median_bond_angstrom": 2.109}, "P": {"anions_around": 4.0, "median_bond_angstrom": 1.54}}, "largest_force_left_ev_angstrom": 0.02, "structure_from_learned_potential": {"lattice_angstrom": [[11.493, 0.0, 0.0], [0.0, 11.493, 0.0], [0.0, 0.0, 11.493]], "sites_fractional": [["P", 0.5964, 0.4358, 0.9029], ["O", 0.341, 0.3705, 0.1087], ["O", 0.2216, 0.4308, 0.4123], ["Hf", 0.5212, 0.718, 0.9453], ["Hf", 0.9972, 0.9005, 0.5224], ["P", 0.4223, 0.7718, 0.7186], ["O", 0.0455, 0.4184, 0.9784], ["Hf", 0.8329, 0.4666, 0.5253], ["Hf", 0.1979, 0.3057, 0.2758], ["O", 0.0838, 0.5508, 0.7775], ["Hf", 0.0409, 0.5047, 0.3279], ["O", 0.9962, 0.7868, 0.6426], ["O", 0.2356, 0.7149, 0.1626], ["Hf", 0.2131, 0.3501, 0.9562], ["Hf", 0.2392, 0.0523, 0.3785], ["Hf", 0.2316, 0.3327, 0.5646], ["O", 0.1568, 0.9945, 0.9016], ["O", 0.5948, 1.0, 0.2961], ["Hf", 0.3194, 0.6021, 0.4616], ["O", 0.0137, 0.4764, 0.5055], ["O", 0.3295, 0.1787, 0.2689], ["O", 0.1429, 0.9048, 0.4108], ["O", 0.5085, 0.8218, 0.1829], ["Hf", 0.0211, 0.6211, 0.6215], ["O", 0.1962, 0.6376, 0.6088], ["O", 0.9062, 0.6778, 0.9099], ["Hf", 0.9468, 0.1717, 0.5749], ["O", 0.8704, 0.3352, 0.8588], ["O", 0.0913, 0.2562, 0.6476], ["O", 0.5513, 0.1773, 0.0698], ["O", 0.1927, 0.2127, 0.4403], ["O", 0.8378, 0.507, 0.0383], ["O", 0.5902, 0.5679, 0.8914], ["O", 0.7049, 0.6104, 0.1976], ["P", 0.6021, 0.101, 0.9718], ["Hf", 0.5157, 0.1642, 0.5278], ["O", 0.461, 0.6253, 0.089], ["O", 0.4767, 0.3309, 0.4398], ["O", 0.3355, 0.4814, 0.6016], ["O", 0.3456, 0.8797, 0.7419], ["Hf", 0.0943, 0.7803, 0.2787], ["O", 0.2626, 0.3609, 0.7766], ["O", 0.6668, 0.4267, 0.4975], ["O", 0.1435, 0.9054, 0.1545], ["O", 0.6448, 0.9898, 0.0274], ["Hf", 0.8141, 0.6833, 0.0525], ["O", 0.2895, 0.1042, 0.7518], ["O", 0.3189, 0.0302, 0.0663], ["O", 0.8057, 0.0344, 0.2482], ["O", 0.6695, 0.7677, 0.0135], ["Hf", 0.2984, 0.552, 0.1234], ["O", 0.5781, 0.2038, 0.6923], ["O", 0.9772, 0.6475, 0.2335], ["Hf", 0.3347, 0.9885, 0.8823], ["O", 0.9618, 0.1108, 0.0684], ["O", 0.4194, 0.7346, 0.5933], ["Hf", 0.7341, 0.0539, 0.4122], ["O", 0.1585, 0.4712, 0.1981], ["O", 0.8317, 0.3044, 0.608], ["O", 0.1543, 0.6511, 0.3821], ["O", 0.5134, 0.552, 0.4323], ["O", 0.3875, 0.0418, 0.4775], ["O", 0.6776, 0.3975, 0.8057], ["Hf", 0.3341, 0.8585, 0.1395], ["O", 0.8791, 0.5275, 0.6935], ["O", 0.5965, 0.9938, 0.5175], ["O", 0.0976, 0.1029, 0.2609], ["O", 0.0753, 0.0374, 0.6057], ["O", 0.176, 0.2332, 0.101], ["Hf", 0.9482, 0.2759, 0.9939], ["Hf", 0.8194, 0.6911, 0.3328], ["Hf", 0.383, 0.2018, 0.1069], ["Hf", 0.9314, 0.5141, 0.8644], ["O", 0.5015, 0.0766, 0.8817], ["O", 0.3908, 0.8411, 0.971], ["Hf", 0.5208, 0.6546, 0.2643], ["P", 0.5625, 0.4273, 0.4147], ["O", 0.9423, 0.8191, 0.3731], ["Hf", 0.9311, 0.1663, 0.2474], ["O", 0.3724, 0.2442, 0.609], ["Hf", 0.2607, 0.544, 0.7536], ["O", 0.6029, 0.4207, 0.2853], ["O", 0.8826, 0.1795, 0.4108], ["O", 0.8968, 0.1331, 0.7378], ["Hf", 0.6791, 0.9006, 0.1775], ["O", 0.3749, 0.6701, 0.8009], ["O", 0.3701, 0.5565, 0.2824], ["Hf", 0.4147, 0.2415, 0.7785], ["O", 0.4783, 0.3795, 0.8742], ["O", 0.5409, 0.7923, 0.778], ["O", 0.6613, 0.7794, 0.3416], ["O", 0.0257, 0.3243, 0.2932], ["O", 0.6317, 0.4034, 0.028], ["O", 0.829, 0.8076, 0.1736], ["O", 0.4162, 0.7444, 0.3791], ["Hf", 0.4881, 0.9078, 0.4001], ["O", 0.2611, 0.5203, 0.9449], ["O", 0.8525, 0.6425, 0.4983], ["O", 0.3479, 0.9465, 0.288], ["Hf", 0.7417, 0.4344, 0.1702], ["Hf", 0.1169, 0.1115, 0.7625], ["Hf", 0.7547, 0.2433, 0.7557], ["O", 0.3312, 0.2113, 0.9365], ["O", 0.8489, 0.488, 0.3315], ["O", 0.8456, 0.291, 0.1458], ["O", 0.8587, 0.004, 0.5326], ["O", 0.0878, 0.216, 0.8979], ["O", 0.7002, 0.163, 0.9095], ["O", 0.6565, 0.1984, 0.4381], ["Hf", 0.1268, 0.0589, 0.0739]]}, "structure_after_r2scan": {"lattice_angstrom": [[11.246, -0.435, 0.069], [-0.435, 11.718, 0.059], [0.069, 0.059, 11.379]], "sites_fractional": [["P", 0.5899, 0.4688, 0.8925], ["O", 0.3301, 0.3812, 0.1213], ["O", 0.2259, 0.4278, 0.403], ["Hf", 0.521, 0.7441, 0.9629], ["Hf", 0.9803, 0.8885, 0.5218], ["P", 0.449, 0.806, 0.7289], ["O", 0.0329, 0.3956, 0.9761], ["Hf", 0.8473, 0.4473, 0.5469], ["Hf", 0.1961, 0.3069, 0.2702], ["O", 0.0993, 0.5481, 0.7602], ["Hf", 0.0305, 0.4951, 0.3268], ["O", 0.9958, 0.7628, 0.626], ["O", 0.2439, 0.7225, 0.1722], ["Hf", 0.2026, 0.3498, 0.9582], ["Hf", 0.2333, 0.0585, 0.3719], ["Hf", 0.2016, 0.3337, 0.5599], ["O", 0.168, 0.9943, 0.908], ["O", 0.5948, 0.9412, 0.333], ["Hf", 0.3234, 0.5874, 0.452], ["O", 0.0317, 0.4388, 0.5189], ["O", 0.3308, 0.1865, 0.2687], ["O", 0.1337, 0.9108, 0.4214], ["O", 0.5108, 0.813, 0.1595], ["Hf", 0.0564, 0.6172, 0.5939], ["O", 0.2348, 0.6546, 0.6091], ["O", 0.9198, 0.6681, 0.9013], ["Hf", 0.9211, 0.1426, 0.5955], ["O", 0.8731, 0.3356, 0.8341], ["O", 0.0745, 0.2319, 0.6542], ["O", 0.5673, 0.1899, 0.1008], ["O", 0.1815, 0.2109, 0.437], ["O", 0.8248, 0.4954, 0.0128], ["O", 0.6276, 0.5997, 0.9054], ["O", 0.6945, 0.5928, 0.1699], ["P", 0.6214, 0.1137, 0.0071], ["Hf", 0.4977, 0.1725, 0.5289], ["O", 0.4591, 0.619, 0.077], ["O", 0.4811, 0.3379, 0.4556], ["O", 0.3301, 0.4768, 0.5999], ["O", 0.3616, 0.8992, 0.7474], ["Hf", 0.1015, 0.7771, 0.2884], ["O", 0.2429, 0.3658, 0.7776], ["O", 0.6848, 0.4399, 0.4792], ["O", 0.1486, 0.9094, 0.165], ["O", 0.6655, 0.0108, 0.066], ["Hf", 0.7923, 0.6709, 0.018], ["O", 0.3079, 0.1169, 0.7642], ["O", 0.3281, 0.0474, 0.0724], ["O", 0.8032, 0.0163, 0.2624], ["O", 0.6806, 0.7981, 0.0101], ["Hf", 0.2876, 0.5604, 0.1197], ["O", 0.5569, 0.2254, 0.6944], ["O", 0.9999, 0.6446, 0.227], ["Hf", 0.3542, 0.0031, 0.891], ["O", 0.9532, 0.1011, 0.0733], ["O", 0.4673, 0.791, 0.5984], ["Hf", 0.714, 0.0468, 0.4226], ["O", 0.1456, 0.4703, 0.1938], ["O", 0.8155, 0.2859, 0.6063], ["O", 0.1476, 0.6422, 0.4046], ["O", 0.5223, 0.5484, 0.4185], ["O", 0.3645, 0.0483, 0.4919], ["O", 0.6728, 0.4133, 0.8064], ["Hf", 0.3368, 0.8749, 0.1469], ["O", 0.8866, 0.5316, 0.6873], ["O", 0.5768, 0.013, 0.5457], ["O", 0.0899, 0.1035, 0.2592], ["O", 0.0475, 0.0162, 0.6356], ["O", 0.1828, 0.2259, 0.0958], ["Hf", 0.9204, 0.2491, 0.9757], ["Hf", 0.8302, 0.6634, 0.3008], ["Hf", 0.3931, 0.2243, 0.1071], ["Hf", 0.9427, 0.5076, 0.8594], ["O", 0.5257, 0.0813, 0.9145], ["O", 0.3841, 0.8521, 0.9748], ["Hf", 0.5238, 0.656, 0.2535], ["P", 0.5706, 0.4283, 0.4068], ["O", 0.938, 0.8031, 0.3692], ["Hf", 0.9234, 0.164, 0.2511], ["O", 0.3442, 0.2514, 0.6033], ["Hf", 0.2799, 0.5509, 0.7542], ["O", 0.5965, 0.4048, 0.2764], ["O", 0.8754, 0.165, 0.4217], ["O", 0.8331, 0.1171, 0.7444], ["Hf", 0.6992, 0.8829, 0.1873], ["O", 0.3983, 0.6907, 0.7934], ["O", 0.3659, 0.5592, 0.2758], ["Hf", 0.4017, 0.2851, 0.7647], ["O", 0.4648, 0.452, 0.8326], ["O", 0.5612, 0.8321, 0.8009], ["O", 0.6781, 0.747, 0.3189], ["O", 0.0197, 0.3164, 0.295], ["O", 0.5907, 0.4099, 0.0135], ["O", 0.8415, 0.7795, 0.154], ["O", 0.421, 0.7373, 0.3859], ["Hf", 0.4614, 0.9029, 0.4481], ["O", 0.253, 0.5219, 0.9445], ["O", 0.9095, 0.5938, 0.4541], ["O", 0.3494, 0.9413, 0.3059], ["Hf", 0.7341, 0.4196, 0.1507], ["Hf", 0.1326, 0.1023, 0.7658], ["Hf", 0.7309, 0.2479, 0.7602], ["O", 0.3556, 0.247, 0.9348], ["O", 0.8503, 0.4765, 0.2786], ["O", 0.8385, 0.2784, 0.1367], ["O", 0.8382, 0.9814, 0.5361], ["O", 0.0789, 0.1975, 0.8984], ["O", 0.7238, 0.1857, 0.9416], ["O", 0.6324, 0.1873, 0.4144], ["Hf", 0.121, 0.0579, 0.0745]]}, "run_times": ["r²SCAN and HSE06 on the channel's crystal in our DFT code (8 atoms): 8 s on 16 vCPUs (Intel Xeon).", "melt, quench and vibrations of the glass with PET-MAD, 6 runs (110 atoms): 2,249 to 2,726 s each on 4 vCPUs (AMD EPYC).", "r²SCAN relaxation of the glass in our DFT code, 6 runs (110 atoms): 255 to 842 s each on 16 vCPUs (AMD EPYC).", "levels of the glass in our DFT code, once with HSE06 and twice with dielectric-dependent PBE0, 6 runs (110 atoms): 584 to 987 s each on 16 vCPUs (AMD EPYC, Intel Xeon).", "melt and quench of the insulator on the channel with PET-MAD, 10 runs (290 atoms): 772 to 2,811 s each on 16 vCPUs (AMD EPYC, Intel Xeon).", "r²SCAN relaxation of the stack in our DFT code, 10 runs (386 atoms): 265 to 628 s each on 16 vCPUs (AMD EPYC, Intel Xeon)."]}